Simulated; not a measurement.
{"formula": "La2RuAgN", "space_group": "P4/mmm", "property": "orbital make-up of the electronic states", "method": {"name": "r²SCAN, with Löwdin's projections of the states", "program": "our DFT code", "known_error": "In our tests on 61 crystals, our DFT code and VASP agreed within 0.05 eV on a centre and 1 point on a share nine times in ten, but another choice of orbitals often changes a share by 10 to 60% of itself, and typically moves a centre by 0.1 eV, or by 0.3 for an early metal's d and 0.7 for a metal's p."}, "notes": ["Our DFT code projects the states on free atoms' orbitals, made orthogonal by Löwdin's method, and our own script averages over energy, so counts and shares are approximate.", "A shell's centre is the mean energy of the middle 80% of its filled states, over all its element's atoms, and its marks are the means around their 10% and 90% points. Its count includes its share of the bonds, so a formally empty shell has one too.", "What a shell has below the lowest energy that is counted, as in the 2s bands of N, O and F, is left out, so its count can be short.", "Energies are from the Fermi level, and states are counted down to −12 eV. A shell may have gaps between its marks, so its centre is a mean and needn't be a level. Weight in a distant band can pull a mark far out, and the centre too.", "Densities of states are of both spins, and are converged to about 5%, except beside narrow peaks and in dips. Those at the Fermi level are averaged over about 0.1 eV, so beside a steep edge they take in its tail.", "The rest of the states lies in shells that aren't named, such as most elements' outer s, or in no orbital, as between the atoms. Most metals' empty p shells aren't projected on, so their neighbours' counts and shares take in part of that weight.", "The d shell of La is wide enough to take in part of the neighbours' states, so its weight in the filled states and at the Fermi level can be too high.", "The f shell of La is empty in the free atom, so its count is mixed in from other states, and its weight in the filled states and at the Fermi level depends much on the projection."], "values": {"filled_shells": {"La 5d": {"electrons_per_atom": 2.0, "centre_eV": -2.35, "lower_mark_eV": -5.3, "upper_mark_eV": -0.5}, "La 4f": {"electrons_per_atom": 0.2, "centre_eV": -2.17, "lower_mark_eV": -5.2, "upper_mark_eV": -0.3}, "Ru 4d": {"electrons_per_atom": 6.9, "centre_eV": -2.41, "lower_mark_eV": -5.5, "upper_mark_eV": -1.0}, "Ag 4d": {"electrons_per_atom": 9.7, "centre_eV": -5.24, "lower_mark_eV": -5.4, "upper_mark_eV": -5.0}, "N 2p": {"electrons_per_atom": 3.9, "centre_eV": -4.82, "lower_mark_eV": -6.7, "upper_mark_eV": -2.5}}, "states_at_the_fermi_level_per_eV_per_atom": 0.38, "mean_states_per_eV_per_atom_in_ranges_from_the_fermi_level": {"−1.5 to 0 eV": 0.46, "−0.3 to 0 eV": 0.39, "0 to 0.3 eV": 0.54, "0 to 1.5 eV": 0.92}, "shares_at_the_fermi_level_percent": {"La 5d": 49, "Ru 4d": 19, "La 4f": 7, "N 2p": 3, "Ag 4d": 2, "the rest": 21}, "states_at_the_fermi_level_per_eV_per_atom_of_its_element": {"La 5d": 0.47, "La 4f": 0.064, "Ru 4d": 0.36, "Ag 4d": 0.037, "N 2p": 0.063}}, "structure": {"cell": {"a": 5.293, "c": 3.844}, "sites": [["La", "2e", 0, 0.5, 0.5], ["Ru", "1a", 0, 0, 0], ["Ag", "1c", 0.5, 0.5, 0], ["N", "1b", 0, 0, 0.5]], "relaxed_in": "r²SCAN", "starting_structure": "a calculated one from the Alexandria database"}, "ground_state": {"method": "r²SCAN", "program": "our DFT code", "energy_above_hull_meV_per_atom": 60, "magnetic_order": "none"}, "notes_on_the_results": {"notes": ["Within 1.5 eV of the Fermi level the density of states, per eV and atom and averaged over about 0.1 eV, is highest (1.31) at the upper end of that range. Within 1.5 eV of the Fermi level it is lowest (0.37) at −0.05 eV."]}, "run_times": {"this_property": ["Our DFT code, r²SCAN single point with density of states (5 atoms, 441 k-points, 2,873-point k-mesh for the density of states): 24 s on 4 vCPUs (AMD EPYC)."]}}